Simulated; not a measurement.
{"formula": "FeAl6", "space_group": "Cmcm", "property": "plasma frequency and Fermi velocity", "method": {"name": "r²SCAN", "program": "The DFT code and BoltzTraP2 26.3.1", "known_error": "In our tests on 28 metals, its plasma frequencies missed the measured ones by 13% in the median and were mostly too high, most of all in the magnets Fe and FeSn, at 1.7 and 2.6 times the measured."}, "notes": ["BoltzTraP2 interpolated the bands from 1210 irreducible k-points. The sums over the Fermi surface are at 300 K, without spin–orbit coupling. The plasma frequency is Drude's, unscreened. All electrons are taken to have one mean free path λ, which isn't calculated. Correlations that make electrons heavier are left out.", "The remaining notes are on the crystal's structure and ground state.", "r²SCAN puts the magnetic metals Cr, Fe and Co too low in energy beside many of their compounds, so one that has been made can seem unstable, most of all where that element is among its competing phases."], "structure": {"cell": {"a": 7.378, "b": 6.392, "c": 8.706}, "sites": [["Fe", "4c", 0, 0.0388, 0.25], ["Al", "8e", 0.1767, 0, 0], ["Al", "8f", 0, 0.353, 0.0988], ["Al", "8g", 0.1819, 0.7088, 0.25]], "relaxed_in": "r²SCAN", "starting_structure": "a calculated one from the Materials Project"}, "values": {"plasma_frequency_eV": 3.22, "rms_fermi_velocity_1e5_m_per_s": 4.16, "resistivity_times_mean_free_path_1e-16_ohm_m2": 22.8, "lowest_plasma_frequency_eV": 1.81, "highest_plasma_frequency_eV": 4.01, "resistivity_times_mean_free_path_along_best_axis_1e-16_ohm_m2": 16.4, "resistivity_times_mean_free_path_along_worst_axis_1e-16_ohm_m2": 58.8}, "ground_state": {"method": "r²SCAN", "program": "dft", "energy_above_hull_meV_per_atom": 6, "magnetic_order": "none"}, "notes_on_the_results": {"notes": ["The plasma frequency is 4.01 eV along b, 3.42 along c and 1.81 along a, with a root mean square of 3.22.", "The resistivity times λ is 16.4 × 10⁻¹⁶ Ω m² along b, 18.7 along c and 58.8 along a, with a harmonic mean of 22.8."]}, "run_times": {"this_property": ["r²SCAN single point with band energies, 7 runs (14 atoms, 216 k-points): from 7 s (bands at 80 k-points) to 36 s (bands at 1,210 k-points) on 16 vCPUs, summing to 1.7 min.", "BoltzTraP2, band interpolation and Boltzmann transport, 4 runs (14 atoms, 5 bands): from 4 s (80 irreducible k-points) to 9 s (1,210 irreducible k-points) on 4 vCPUs (AMD EPYC), summing to 21 s.", "Together these used 29 vCPU-minutes."]}}